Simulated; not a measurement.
{"formula": "K2Er2PaS6", "space_group": "C2/m", "property": "effective masses", "method": {"name": "r²SCAN+rVV10 without spin–orbit coupling or phonons, as the bare bands' conductivity masses, averaged over each edge's carriers at 300 K", "program": "Our DFT code and BoltzTraP2 26.3.1", "known_error": "We have no test on magnets or on bands as narrow as its holes', whose masses depend strongly on the functional, and whose real carriers often hop as small polarons."}, "notes": ["A carrier's mass is the harmonic mean over directions.", "The distance to the next band is the least at one k-point, among the states within 0.1 eV of the edge.", "A density-of-states mass is that of one band with both spins which would hold as many carriers.", "Real 4f levels, which are left out, can lie within the gap, and then take the place of a band edge.", "The moments are held in their order, which a real crystal may have lost at 300 K. Another order, even of nearly the same energy, can halve or double a heavy mass.", "Values are capped at 50 mₑ. A heavier mass is only rough, and the interpolation's noise can make it far too light.", "In reality an actinide's 5f bands are much changed by spin–orbit coupling and by correlation, which are left out, so the figures for any edge that is made of them are only a rough guide.", "Coordinates of k are in the reciprocal axes of the conventional cell.", "The remaining notes are on the crystal's structure and ground state.", "Few compounds of Pa have been made, so a missing competing phase is likelier than usual.", "Er is calculated as trivalent, with its 4f electrons held in the core, so their moment and levels are left out. Its PAW file is pslibrary's, regenerated with an added f projector that was set by agreement with VASP.", "A partly filled 5f shell has several states in r²SCAN, and a calculation can end in one that is up to 0.1 eV per atom above the lowest, with another gap and another ranking of the magnetic orders.", "r²SCAN puts the filled 5f levels of protactinium too high and the empty ones too low, so the real gap may be much wider than r²SCAN's.", "The ground state's values with spin–orbit coupling are our DFT code's without it, plus the changes that VASP finds in r²SCAN, since our DFT code can't add it with our PAW files that hold 4f electrons in the core.", "r²SCAN+rVV10 can choose the wrong magnetic order, or give one to a crystal that really has none."], "caution": "Some of these results are doubtful; see the notes after them.", "structure": {"cell": {"a": 6.892, "b": 11.955, "c": 7.734, "beta": 107.36}, "sites": [["K", "4g", 0, 0.1676, 0], ["Er", "4h", 0, 0.3339, 0.5], ["Pa", "2c", 0, 0, 0.5], ["S", "4i", 0.2674, 0, 0.301], ["S", "8j", 0.2328, 0.1683, 0.6985]], "relaxed_in": "r²SCAN+rVV10", "starting_structure": "a calculated one from the Alexandria database"}, "values": {"electron_mass_mₑ": 1.4, "electron_masses_by_direction_mₑ": {"at 9° from [10−1]": 1.2, "along b": 1.4, "at 3° from [101]": 1.5}, "electron_density_of_states_mass_mₑ": 1.7, "effective_density_of_conduction_states_at_300_K_per_cm3": 5.5e+19, "conduction_bottom_at": "zone-boundary point k = (0.5, 0.5, −0.5)", "distance_to_the_next_conduction_band_of_its_spin_eV": 0.06, "distance_to_the_conduction_bottom_of_the_other_spin_eV": 0.11, "hole_mass_mₑ": "over 50", "hole_masses_by_direction_mₑ": {"at 4° from a": 30, "along b": "over 50", "at 4° from the normal to the ab plane": "over 50"}, "hole_density_of_states_mass_mₑ": 11, "effective_density_of_valence_states_at_300_K_per_cm3": 9.5e+20, "valence_top_at": "Γ", "distance_to_the_next_valence_band_of_its_spin_eV": 2.32, "distance_to_the_valence_top_of_the_other_spin_eV": 2.29}, "ground_state": {"method": "r²SCAN+rVV10", "program": "our DFT code", "energy_above_hull_meV_per_atom": 25, "magnetic_order_without_4f_moments": "ferromagnetic", "kind_of_order_is_decided_in_this_method": false}, "notes_on_the_results": {"notes": ["Holes, whose edge lies at Γ: 30.2 mₑ at 4° from a, 56 along b and 150 at 4° from the normal to the ab plane, with a harmonic mean of 52. Their density-of-states mass, that of one band with both spins which would hold as many carriers as all their valleys do, is 11.3 mₑ. At the edge's own wavevector, the next band of its spin lies 2.38 eV lower. Among the states within 0.1 eV of the edge, that vertical distance falls to about 2.32 eV. The other spin's edge lies about 2.29 eV lower.", "HSE06 puts the valence top at zone-boundary point k = (0, 1, 0), so the holes' masses may differ from these.", "The gap of these bands, 0.66 eV, is well under HSE06's, 1.97, so their edges may be other states than the real ones, or have other shapes.", "The remaining notes are on the crystal's structure and ground state.", "The ground state's moments on protactinium are the spins alone, without the orbital moments that spin–orbit coupling brings. The real moments on protactinium, and their order, may be quite different, or they may vanish.", "The magnetic order is undecided, since the lowest states are too close to rank with confidence."]}, "run_times": {"this_property": ["Our DFT code, r²SCAN+rVV10 single point with band energies, 6 runs (11 atoms, 160 k-points, spin-polarised): from 21 s (bands at 30 k-points) to 55 s (bands at 294 k-points) on 16 vCPUs (Intel Xeon), summing to 3.9 min.", "BoltzTraP2, band interpolation and Boltzmann transport (11 atoms, 8 bands, 598 irreducible k-points): 28 s on 4 vCPUs (AMD EPYC).", "Together these used 65 vCPU-minutes."]}}